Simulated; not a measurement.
{"formula": "K3Na3MnBr8", "space_group": "R-3m", "property": "Bader charges", "method": {"name": "r²SCAN+U+rVV10 (U = 1.7 eV on Mn), with Bader's analysis of the density", "program": "our DFT code", "known_error": "In our tests on over 100 crystals, our DFT code's and VASP's mean charges of an element differed by 0.01 e in the median, and by about 0.3 e at most, in perchlorates, where our DFT code's match a calculation with all the electrons."}, "notes": ["A Bader charge is not an oxidation state: in a salt it's usually smaller, and in an alloy it also counts how the atoms share the space.", "Our own script averages the atoms' charges, and gives any maximum of the density on a bond between two like atoms of a non-metal or metalloid to those atoms.", "The remaining notes are on the crystal's structure and ground state.", "In our tests on five chlorides and bromides, the gap in r²SCAN with a U was up to 1.5 eV too narrow.", "r²SCAN+U+rVV10 can choose the wrong magnetic order, or give one to a crystal that really has none."], "caution": "The crystal's structure or ground state is in some doubt; see the notes after the results.", "structure": {"cell": {"a": 8.502, "c": 22.311}, "sites": [["K", "9d", 0.5, 0, 0.5], ["Na", "9e", 0.5, 0, 0], ["Mn", "3a", 0, 0, 0], ["Br", "6c", 0, 0, 0.2594], ["Br", "18h", 0.1542, 0.8458, 0.0687]], "relaxed_in": "r²SCAN+U+rVV10 (U = 1.7 eV on Mn)", "starting_structure": "a calculated one from the Alexandria database"}, "values": {"mean_charges_e": {"K": 0.83, "Na": 0.88, "Mn": 1.37, "Br": -0.81}, "mean_basin_volumes_Å3": {"K": 21.5, "Na": 9.7, "Mn": 12.7, "Br": 42.1}}, "ground_state": {"method": "r²SCAN+U+rVV10", "program": "our DFT code", "energy_above_hull_meV_per_atom": 28, "magnetic_order": "antiferromagnetic", "kind_of_order_is_decided_in_this_method": false}, "notes_on_the_results": {"notes": ["The basins leave out 5% of the cell, where the density is under 0.001 electrons per bohr³.", "The remaining notes are on the crystal's structure and ground state.", "The magnetic order is undecided, since the lowest states are too close to rank with confidence. The spins lie 8.5 Å or more apart and hardly couple, so they would be paramagnetic at all but the lowest temperatures.", "The gap depends on the order: in r²SCAN+U+rVV10 and on the same k-points, another state, with a net moment of 5.0 μB per formula unit, has a gap that is 0.16 eV narrower."]}, "run_times": {"this_property": ["Our DFT code, r²SCAN+U+rVV10 single point with Bader charges (30 atoms, 54 k-points, spin-polarised): 8.0 min on 16 vCPUs (Intel Xeon)."]}}